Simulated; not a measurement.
{"formula": "Na2Tl2IrO6", "space_group": "C2/m", "property": "band gap", "method": {"name": "HSE06, without phonons or spin–orbit coupling", "program": "dft", "known_error": "In our tests HSE06 and r²SCAN disagreed on which magnets are half-metals, as on Co₂MnSi and Co₂FeSi, and we have no test of one spin's gap against measurement."}, "notes": ["HSE06 exaggerates a metal's splitting of the spins, and can make a half-metal of one that really has no such gap, or no moments.", "The calculation keeps the crystal's symmetry, so it could miss a gap that needs orbitals or charges to order, or atoms to pair.", "Spin–orbit coupling, which is left out, can open a gap in a partly filled 4d or 5d shell.", "An atomic sphere holds only a third to three quarters of a 4d or 5d ion's spin.", "The remaining notes are on the crystal's structure and ground state.", "Without a U, r²SCAN can turn an insulating oxide or halide with moments into a metal.", "The magnetic orders were compared without spin–orbit coupling, which is strong on Ir, and can change which is lowest.", "r²SCAN can give a metal moments that are too large, or that the real one lacks, and can choose the wrong order."], "caution": "The crystal's structure or ground state is in some doubt; see the notes after the results.", "structure": {"cell": {"a": 5.891, "b": 9.843, "c": 5.689, "beta": 108.83}, "sites": [["Na", "4g", 0, 0.1608, 0], ["Tl", "4h", 0, 0.3373, 0.5], ["Ir", "2c", 0, 0, 0.5], ["O", "4i", 0.2174, 0, 0.2988], ["O", "8j", 0.2029, 0.1468, 0.702]], "relaxed_in": "r²SCAN", "starting_structure": "a calculated one from the Alexandria database"}, "values": {"band_gap_eV": 0.0, "gap_of_one_spin_eV": 1.54, "sizes_of_the_largest_moments_within_atomic_spheres_μB": {"Ir": 0.56}}, "ground_state": {"method": "r²SCAN", "program": "dft", "energy_above_hull_meV_per_atom": 37, "band_gap_eV": 0.0, "band_gap_with_spin_orbit_eV": 0.0, "magnetic_order": "ferromagnetic", "kind_of_order_is_decided_in_this_method": false}, "notes_on_the_results": {"notes": ["It is a half-metal in HSE06: the majority spin has a gap of 1.54 eV, with the Fermi level about 0.7 eV above the gap's lower edge.", "In r²SCAN it is a half-metal too.", "The remaining notes are on the crystal's structure and ground state.", "The magnetic order is undecided, since the lowest states are too close to rank with confidence."]}, "run_times": {"this_property": ["HSE06 single point with band energies, 2 runs (11 atoms, 5×5×5 k-mesh, bands at 15 k-points, spin-polarised): 1.9 to 2.1 min each on 16 vCPUs (Intel Xeon).", "PBEsol+U single point, 4 runs (11 atoms, 3×3×3 k-mesh, spin-polarised): 7 to 10 s each on 4 vCPUs (Intel Xeon), summing to 34 s.", "PBEsol+U search for the lowest filling of the orbitals (11 atoms, 3×3×3 k-mesh, spin-polarised, light settings): 98 s on 4 vCPUs (Intel Xeon).", "Together these used 73 vCPU-minutes."]}}